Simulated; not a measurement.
{"material": "amorphous Zr₀.₉Dy₀.₁O₁.₉₅ on 4H-SiC", "family": "amorphous insulators on GaN and silicon carbide", "design": {"channel": "4H-SiC", "host": "Zr", "guest": "Dy", "share": 0.1, "nitrogen": 0}, "what": "one cell of amorphous Zr₀.₉Dy₀.₁O₁.₉₅", "formula": "Dy4Zr31O68", "method": "Quenched from the melt with the learned potential PET-MAD, which also gave the vibrations, and relaxed with its cell in r²SCAN (our DFT code). The gap with vibrations is from one snapshot, so its difference from the gap at rest is noisy. A gap is at Γ. It passes over one filled level for every 20 anions, and up to as many empty ones that are spread over fewer than ten atoms. The optical permittivity is from r²SCAN in VASP.", "check_against_measurements": {"summary": "Barriers for holes were compared with 18 photoemission values from three groups, mostly of simple oxides on GaN. A change of insulator within one group's values was 0.63 eV off, against 1.03 eV for predicting no change, but among the metal oxides alone it was hardly better than predicting no change. Barriers for electrons failed the same check (1.6 eV off, no better than no change), and oxynitrides, the interface's own dipole and the other properties are unchecked.", "properties": {"barrier for holes": {"bar": "missed, with an error in a change of 0.63 eV, where 0.5 was allowed and predicting no change gives 1.03", "least_change_taken_as_resolved": "0.65 eV"}}, "failed": {"barrier for electrons": "an error in a change of 1.63 eV, against a bar of 0.50 and 1.60 for predicting no change"}}, "known_limit": "Against 12 measured cases on GaN and SiC, ten of this method's conduction edges were within about 0.8 eV, as often high as low. MgO's was about 3 eV too low, and that of an oxide of Al and Ti 1.5 eV too high. So a change in the barrier for electrons between insulators was no better than predicting none. Where our DFT code holds a lanthanide's 4f shell in the core, it uses pslibrary's PAW files with an added f projector. That projector was set by agreement with VASP, so a repeat in VASP isn't wholly independent.", "caveats": ["The learned potential treated Dy as Y. DFT has Dy with its 4f shell in the core, so the edges leave out any 4f levels.", "By our own rule, a cell is partly crystallised if its cations' strongest Bragg peak is over half a perfect crystal's. Glassy ones have 0.15 to 0.4 of it, and some lie between.", "The hybrid's gaps of these glasses can miss those of real films by about 2 eV either way. Silica's is 9.9 eV against a measured 8.9 (Afanas'ev and Stesmans, 2000), and MgO's barriers on GaN are 2.3 eV for holes and 0.1 for electrons, against a measured 1.2 and 2.8 (Supardan and colleagues, 2019)."], "quench_ps": 13.8, "partly_crystallised": false, "density_g_cm3": 5.523, "optical_permittivity_zz": 4.34, "gap_ev": {"r2scan": 4.216, "hse06": 5.29, "dielectric_dependent_pbe0": 5.87, "dielectric_dependent_pbe0_with_vibrations": 5.68}, "cations": {"Dy": {"anions_around": 7.75, "median_bond_angstrom": 2.342}, "Zr": {"anions_around": 6.323, "median_bond_angstrom": 2.115}}, "largest_force_left_ev_angstrom": 0.059, "structure_from_learned_potential": {"lattice_angstrom": [[11.161, 0.0, 0.0], [0.0, 11.161, 0.0], [0.0, 0.0, 11.161]], "sites_fractional": [["O", 0.7965, 0.918, 0.3215], ["Zr", 0.9978, 0.4632, 0.524], ["Zr", 0.2519, 0.7887, 0.1135], ["Zr", 0.9364, 0.2801, 0.2649], ["O", 0.5372, 0.5604, 0.9938], ["O", 0.4932, 0.7603, 0.4091], ["O", 0.9747, 0.764, 0.2855], ["Zr", 0.1405, 0.6761, 0.7362], ["Zr", 0.8147, 0.1511, 0.0316], ["Zr", 0.9573, 0.5016, 0.9637], ["O", 0.7227, 0.0227, 0.124], ["O", 0.3778, 0.1628, 0.8007], ["Zr", 0.3048, 0.44, 0.6804], ["Zr", 0.4109, 0.2094, 0.191], ["O", 0.7659, 0.247, 0.1881], ["O", 0.2394, 0.1911, 0.1016], ["O", 0.8531, 0.9738, 0.5357], ["O", 0.7111, 0.2454, 0.9268], ["Zr", 0.2825, 0.2597, 0.9199], ["O", 0.9785, 0.7858, 0.7683], ["Zr", 0.6999, 0.0987, 0.3139], ["Dy", 0.0419, 0.222, 0.7306], ["O", 0.9371, 0.3576, 0.856], ["O", 0.4241, 0.8155, 0.1707], ["O", 0.2008, 0.8511, 0.7638], ["O", 0.1881, 0.3427, 0.787], ["O", 0.0405, 0.0247, 0.6982], ["Zr", 0.3999, 0.9352, 0.3357], ["O", 0.0337, 0.8346, 0.5008], ["Zr", 0.6651, 0.4039, 0.2761], ["O", 0.8435, 0.1952, 0.7129], ["O", 0.0011, 0.999, 0.2052], ["Zr", 0.7282, 0.5505, 0.5517], ["O", 0.3052, 0.6028, 0.77], ["O", 0.5108, 0.4771, 0.2444], ["O", 0.9736, 0.2184, 0.09], ["O", 0.7675, 0.9119, 0.7354], ["Zr", 0.0599, 0.9342, 0.844], ["O", 0.1316, 0.1279, 0.8976], ["O", 0.3204, 0.3392, 0.2982], ["O", 0.0054, 0.4579, 0.1439], ["O", 0.924, 0.0053, 0.9728], ["Zr", 0.4148, 0.7401, 0.5727], ["O", 0.5536, 0.002, 0.9417], ["O", 0.6617, 0.5116, 0.7042], ["O", 0.7548, 0.6224, 0.3562], ["Dy", 0.191, 0.9527, 0.5821], ["O", 0.0451, 0.5514, 0.3674], ["O", 0.4544, 0.2464, 0.0144], ["Dy", 0.871, 0.8642, 0.1299], ["O", 0.6821, 0.7653, 0.1762], ["O", 0.1651, 0.6498, 0.1845], ["Zr", 0.9674, 0.9674, 0.3836], ["O", 0.6139, 0.4416, 0.4499], ["O", 0.0792, 0.305, 0.5491], ["O", 0.6576, 0.7971, 0.9611], ["O", 0.5816, 0.9486, 0.3015], ["O", 0.8909, 0.67, 0.0705], ["O", 0.8597, 0.4152, 0.3543], ["Zr", 0.4243, 0.4627, 0.4047], ["O", 0.5695, 0.2352, 0.2823], ["O", 0.2526, 0.1369, 0.5977], ["O", 0.8436, 0.4092, 0.6061], ["O", 0.7554, 0.5023, 0.1515], ["O", 0.1388, 0.5287, 0.6213], ["Zr", 0.9024, 0.5911, 0.2461], ["Zr", 0.741, 0.0777, 0.6356], ["Zr", 0.8769, 0.8078, 0.6159], ["Zr", 0.5661, 0.9071, 0.1037], ["O", 0.3594, 0.1161, 0.3698], ["O", 0.4318, 0.0357, 0.1634], ["Zr", 0.6705, 0.7843, 0.3632], ["Zr", 0.5434, 0.1739, 0.8655], ["O", 0.787, 0.5254, 0.902], ["Zr", 0.214, 0.2205, 0.4397], ["O", 0.3614, 0.3314, 0.5319], ["Zr", 0.6954, 0.6236, 0.026], ["O", 0.2666, 0.4369, 0.0501], ["O", 0.3896, 0.9365, 0.5255], ["Zr", 0.1437, 0.7102, 0.3789], ["O", 0.9092, 0.6265, 0.5766], ["O", 0.1474, 0.9104, 0.0222], ["Zr", 0.372, 0.5456, 0.9424], ["O", 0.5729, 0.0378, 0.7152], ["O", 0.1131, 0.0667, 0.4237], ["O", 0.4, 0.3994, 0.8302], ["O", 0.4954, 0.7772, 0.7246], ["O", 0.1049, 0.314, 0.3098], ["O", 0.2348, 0.7428, 0.547], ["Zr", 0.0996, 0.0835, 0.0758], ["O", 0.4179, 0.5588, 0.5629], ["O", 0.7107, 0.7473, 0.5479], ["O", 0.3179, 0.7105, 0.9774], ["Zr", 0.6062, 0.8801, 0.8074], ["Zr", 0.7584, 0.3681, 0.771], ["Dy", 0.4491, 0.1397, 0.5873], ["O", 0.079, 0.5927, 0.8812], ["O", 0.6116, 0.2584, 0.716], ["O", 0.6388, 0.1126, 0.487], ["O", 0.8738, 0.1425, 0.3659], ["O", 0.2758, 0.5624, 0.3579], ["O", 0.2333, 0.8539, 0.3059], ["Zr", 0.1894, 0.4623, 0.2192]]}, "structure_after_r2scan": {"lattice_angstrom": [[11.351, -0.113, 0.277], [-0.113, 10.966, -0.002], [0.277, -0.002, 11.037]], "sites_fractional": [["O", 0.7943, 0.9231, 0.3198], ["Zr", 0.0013, 0.4507, 0.5153], ["Zr", 0.2649, 0.7998, 0.1107], ["Zr", 0.9416, 0.2873, 0.2647], ["O", 0.5384, 0.5604, 0.9828], ["O", 0.4952, 0.76, 0.4203], ["O", 0.9721, 0.7711, 0.2867], ["Zr", 0.1268, 0.6712, 0.7259], ["Zr", 0.8279, 0.1719, 0.0185], ["Zr", 0.945, 0.4997, 0.9742], ["O", 0.727, 0.0296, 0.114], ["O", 0.3814, 0.1667, 0.796], ["Zr", 0.2944, 0.4395, 0.6746], ["Zr", 0.4126, 0.2075, 0.1909], ["O", 0.7767, 0.2545, 0.1871], ["O", 0.2405, 0.1944, 0.1069], ["O", 0.8527, 0.9731, 0.5373], ["O", 0.6942, 0.243, 0.933], ["Zr", 0.2839, 0.2662, 0.9193], ["O", 0.9752, 0.7834, 0.7702], ["Zr", 0.7052, 0.1004, 0.3084], ["Dy", 0.0371, 0.2191, 0.7454], ["O", 0.9151, 0.3273, 0.8968], ["O", 0.4321, 0.8068, 0.1792], ["O", 0.1978, 0.8469, 0.7574], ["O", 0.1814, 0.3464, 0.7963], ["O", 0.0405, 0.0236, 0.702], ["Zr", 0.4034, 0.9327, 0.3385], ["O", 0.0319, 0.8362, 0.5002], ["Zr", 0.6697, 0.4052, 0.2758], ["O", 0.8415, 0.1873, 0.7238], ["O", 0.0013, 0.998, 0.2036], ["Zr", 0.7364, 0.5401, 0.547], ["O", 0.2909, 0.6089, 0.7622], ["O", 0.524, 0.4845, 0.2397], ["O", 0.9856, 0.2201, 0.0966], ["O", 0.7617, 0.9086, 0.7374], ["Zr", 0.063, 0.9301, 0.847], ["O", 0.1417, 0.1273, 0.8972], ["O", 0.3192, 0.343, 0.2926], ["O", 0.0089, 0.4606, 0.1487], ["O", 0.9308, 0.0134, 0.9715], ["Zr", 0.4027, 0.7412, 0.5845], ["O", 0.542, 0.9896, 0.9421], ["O", 0.6642, 0.502, 0.7021], ["O", 0.7506, 0.621, 0.3515], ["Dy", 0.1851, 0.9535, 0.5769], ["O", 0.0473, 0.5587, 0.3613], ["O", 0.4503, 0.2467, 0.0103], ["Dy", 0.8697, 0.8712, 0.126], ["O", 0.6839, 0.765, 0.1778], ["O", 0.1739, 0.6589, 0.1801], ["Zr", 0.9655, 0.9686, 0.3826], ["O", 0.6099, 0.4405, 0.4504], ["O", 0.0813, 0.2982, 0.565], ["O", 0.6609, 0.7944, 0.9618], ["O", 0.5826, 0.9511, 0.3], ["O", 0.8951, 0.6736, 0.0702], ["O", 0.8571, 0.4212, 0.3635], ["Zr", 0.4243, 0.4691, 0.3978], ["O", 0.5713, 0.2342, 0.2717], ["O", 0.251, 0.1378, 0.5995], ["O", 0.8509, 0.4013, 0.6131], ["O", 0.7682, 0.498, 0.1442], ["O", 0.1365, 0.5239, 0.6101], ["Zr", 0.9051, 0.5983, 0.2491], ["Zr", 0.7356, 0.0782, 0.6366], ["Zr", 0.8756, 0.8053, 0.6191], ["Zr", 0.5723, 0.9051, 0.1059], ["O", 0.3601, 0.1162, 0.3712], ["O", 0.4271, 0.0289, 0.1627], ["Zr", 0.6693, 0.785, 0.3678], ["Zr", 0.54, 0.1623, 0.8676], ["O", 0.7868, 0.5261, 0.8987], ["Zr", 0.2143, 0.2218, 0.4433], ["O", 0.3604, 0.3329, 0.5266], ["Zr", 0.6908, 0.6202, 0.0294], ["O", 0.2723, 0.4476, 0.0451], ["O", 0.3861, 0.9366, 0.5332], ["Zr", 0.1431, 0.7159, 0.3786], ["O", 0.9142, 0.6222, 0.5737], ["O", 0.1498, 0.908, 0.0207], ["Zr", 0.3768, 0.5568, 0.9292], ["O", 0.5669, 0.0256, 0.7122], ["O", 0.1108, 0.0704, 0.4216], ["O", 0.3947, 0.4066, 0.8181], ["O", 0.4955, 0.7563, 0.729], ["O", 0.0973, 0.3333, 0.3358], ["O", 0.227, 0.7425, 0.5429], ["Zr", 0.1051, 0.0838, 0.0761], ["O", 0.4088, 0.56, 0.5588], ["O", 0.7176, 0.7405, 0.5478], ["O", 0.3374, 0.7279, 0.9694], ["Zr", 0.6005, 0.8682, 0.8076], ["Zr", 0.753, 0.3609, 0.7764], ["Dy", 0.4464, 0.1375, 0.5897], ["O", 0.0648, 0.5775, 0.8714], ["O", 0.6186, 0.246, 0.7134], ["O", 0.6425, 0.1131, 0.4844], ["O", 0.8758, 0.1456, 0.3635], ["O", 0.2784, 0.5679, 0.3521], ["O", 0.2357, 0.8635, 0.3067], ["Zr", 0.1918, 0.4703, 0.2195]]}, "run_times": ["r²SCAN and HSE06 on the channel's crystal in our DFT code (8 atoms): 8 s on 16 vCPUs (Intel Xeon).", "melt, quench and vibrations of the glass with PET-MAD, 6 runs (103 atoms): 957 to 1,817 s each on 4 vCPUs (AMD EPYC, Intel Xeon).", "r²SCAN relaxation of the glass in our DFT code, 6 runs (103 atoms): 109 to 394 s each on 16 vCPUs (AMD EPYC, Intel Xeon).", "levels of the glass in our DFT code, once with HSE06 and twice with dielectric-dependent PBE0, 6 runs (103 atoms): 258 to 409 s each on 16 vCPUs (AMD EPYC, Intel Xeon).", "melt and quench of the insulator on the channel with PET-MAD, 10 runs (283 atoms): 1,146 to 1,542 s each on 16 vCPUs (AMD EPYC).", "r²SCAN relaxation of the stack in our DFT code, 10 runs (379 atoms): 193 to 1,032 s each on 16 vCPUs (AMD EPYC, Intel Xeon)."]}